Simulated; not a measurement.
{"formula": "Sr3La3ScSe8", "space_group": "R-3m", "property": "optical response and colour of a metal", "method": {"name": "r²SCAN+rVV10", "program": "dft", "known_error": "In our tests on 21 metals, its reflectance near 633 nm missed the measured one by 4 percentage points in the median, but by 19 to 28 in copper, TiN and AuAl₂, and in an earlier test by 38 in VN."}, "notes": ["The spectrum is that of independent particles, without local fields or spin–orbit coupling. The free electrons' damping isn't calculated, but taken as 0.1 eV. The transitions between bands are smeared by 0.1 eV, and their lifetimes, which would smooth peaks and dips, are left out.", "A reflectance is a flat surface's at normal incidence, and the colour is that of its mirror reflection in daylight. They and ε are means over polarisations. The film is free-standing and has that mean ε, and the sunlight is AM1.5G. The sphere is far smaller than the wavelength, and a value for a range is a mean over photon energy.", "r²SCAN+rVV10 misplaces the f levels of La, so the transitions from or to them are unreliable.", "The lowest plasmon is taken as the first energy at which ε₁ rises through zero with an ε₂ under 2, or under 5 if that zero is sharp. The strongest peak of energy loss can lie far higher."], "structure": {"cell": {"a": 8.529, "c": 21.434}, "sites": [["Sr", "9d", 0.5, 0, 0.5], ["La", "9e", 0.5, 0, 0], ["Sc", "3a", 0, 0, 0], ["Se", "6c", 0, 0, 0.2508], ["Se", "18h", 0.1548, 0.8452, 0.0753]], "relaxed_in": "r²SCAN+rVV10", "starting_structure": "a calculated one from the Alexandria database"}, "values": {"unscreened_plasma_energy_of_free_electrons_eV": 2.67, "least_unscreened_plasma_energy_over_polarisations_eV": 2.58, "polarisation_of_plasmon_and_onset": "none, as they are those of the mean ε", "lowest_plasmon_eV": 1.2, "interband_onset_eV": null, "width_of_clear_window_above_plasmon_eV": 0.48, "reflectance_percent": {"450 nm": 18, "550 nm": 13, "633 nm": 12, "650 nm": 13}, "permittivity_at_633_nm": {"ε1": 3.7, "ε2": 1.4}, "interband_ε2": {"0.5 eV": 6.0, "0.75 eV": 1.7, "1 eV": 1.2, "1.25 eV": 0.56, "1.5 eV": 0.55, "2 eV": 1.2, "3 eV": 0.59, "5 eV": 6.5}, "colour_CIELAB": {"L*": 43, "a*": 1, "b*": -11, "C*": 11}, "sunlight_absorbed_by_an_opaque_piece_percent": 75, "daylight_through_a_10_nm_film_percent": 89, "width_of_hyperbolic_range_eV": 0.0, "absorption_of_a_small_sphere_in_water_um2_per_um3": {"400 to 700 nm": 2.8, "700 to 1350 nm": 13}, "mean_interband_ε2_from_800_to_2500_nm": 1.6}, "ground_state": {"method": "r²SCAN+rVV10", "program": "dft", "energy_above_hull_meV_per_atom": 68, "magnetic_order": "none"}, "notes_on_the_results": {"notes": ["The free electrons' plasma energy is 2.67 eV (2.7 across c and 2.6 along c). With the transitions between bands, the lowest plasmon lies at 1.20 eV, where the mean ε₁ rises through zero and ε₂, with the free electrons' part, is 1.1. By axis, the lowest plasmons are: 1.20 eV across c and 1.18 eV along c.", "Up to 8 eV, the mean ε₂ of the transitions between bands has local peaks of 1.6 at 1.8 eV, 5.1 at 3.4 eV, 7.1 at 5.3 eV and 8.5 at 6.6 eV. It is already over 1 at 0.3 eV, the lowest energy that is looked at, so no onset is given. But it falls under 1 higher up. Counting only energies below 5 eV, it stays there longest from 2.07 eV, and that stretch ends at 3.09 eV. It stays under 1 from the plasmon up to 1.67 eV, which is a clear window of 0.48 eV.", "Between 0.5 and 5 eV, a small sphere of it in water absorbs with its most prominent peak at 0.98 eV, where its cross-section for each volume is 49 μm² per μm³ and ε is −3.3 + 1.8i for the polarisation that absorbs most. The sphere's plasmon needs ε₁ near −3.5 and a small ε₂.", "From 6.83 eV to 7.09 eV, ε₁ is negative for one polarisation and positive for another. But to count as hyperbolic it has to be larger in size than ε₂ in both, and no such range is 0.05 eV wide. Within that stretch it comes nearest at 6.94 eV, where ε is −0.65 + 7.6i across c and 0.68 + 7.7i along c.", "The remaining notes are on the crystal's structure and ground state.", "The ground state's Fermi level lies about 0.7 eV above a gap of about 1.8 eV, with 2 electrons between them for every 15 atoms."]}, "run_times": {"this_property": ["r²SCAN+rVV10 single point with independent-particle optics (15 atoms, 5×5×5 k-mesh, 280 bands, k·p interpolation between the k-points): 38 s on 16 vCPUs (Intel Xeon)."]}}